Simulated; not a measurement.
{"formula": "Sr4Bi6Se13", "space_group": "P2_1/m", "property": "spin–orbit splittings at the band edges", "method": {"name": "r²SCAN with spin–orbit coupling", "program": "dft", "known_error": "In our tests on 11 semiconductors with no atom heavier than tellurium, r²SCAN's split-off energies were typically 5% under the measured ones (in Carrier and Wei, arXiv:cond-mat/0403409), while its gaps are usually too narrow, and its spin splittings have had only one test against measurement (Sakano et al., arXiv:1205.3005)."}, "notes": ["The bands, and so the gap, were made self-consistent with spin–orbit coupling, with no atom moved.", "The crystal has an inversion, which with time reversal keeps every level twofold, so no band's spins are split.", "Coordinates of k are in the reciprocal axes of the conventional cell.", "The remaining notes are on the crystal's structure and ground state.", "The ground state's band edges weren't searched for again with spin–orbit coupling, so its gap with that may be too wide. The ground state's two gaps alone don't show whether spin–orbit coupling has inverted the bands.", "Without spin–orbit coupling, the gap in r²SCAN+rVV10 of a compound of Pb, Bi or Po can be far wider than the real one, as it is in PbTe and Bi₂Te₃.", "With spin–orbit coupling a gap in r²SCAN+rVV10 is usually too narrow, unless the bands are inverted, so it needn't be nearer the real one than the gap without."], "caution": "Some of these results are doubtful; see the notes after them.", "values": {"r²SCAN_gap_without_the_coupling_eV": 0.69, "r²SCAN_gap_with_the_coupling_eV": 0.33, "valence_top_at": "zone-boundary point k = (0.5, 0, −0.5)", "conduction_bottom_at": "zone-boundary point k = (0.5, 0, −0.5)", "valence_spin_splitting_meV": 0, "valence_spin_splitting_coefficient_α_eV_Å": 0, "conduction_spin_splitting_meV": 0, "conduction_spin_splitting_coefficient_α_eV_Å": 0}, "structure": {"cell": {"a": 17.046, "b": 4.228, "c": 18.516, "beta": 90.63}, "sites": [["Sr", "2e", 0.0109, 0.25, 0.2538], ["Sr", "2e", 0.2702, 0.25, 0.3197], ["Sr", "2e", 0.4846, 0.25, 0.1592], ["Sr", "2e", 0.7426, 0.25, 0.2299], ["Bi", "2e", 0.0836, 0.25, 0.9224], ["Bi", "2e", 0.1066, 0.25, 0.5182], ["Bi", "2e", 0.3296, 0.25, 0.978], ["Bi", "2e", 0.5093, 0.25, 0.619], ["Bi", "2e", 0.6873, 0.25, 0.4554], ["Bi", "2e", 0.8264, 0.25, 0.8806], ["Se", "2e", 0.04, 0.25, 0.0901], ["Se", "2e", 0.1169, 0.25, 0.778], ["Se", "2e", 0.2347, 0.25, 0.6266], ["Se", "2e", 0.2809, 0.25, 0.1392], ["Se", "2e", 0.3768, 0.25, 0.8356], ["Se", "2e", 0.3941, 0.25, 0.461], ["Se", "2e", 0.5698, 0.25, 0.9832], ["Se", "2e", 0.5797, 0.25, 0.3216], ["Se", "2e", 0.6059, 0.25, 0.7363], ["Se", "2e", 0.8005, 0.25, 0.0563], ["Se", "2e", 0.8046, 0.25, 0.5622], ["Se", "2e", 0.858, 0.25, 0.7368], ["Se", "2e", 0.9776, 0.25, 0.4123]], "relaxed_in": "r²SCAN+rVV10", "starting_structure": "a measured one from the Crystallography Open Database"}, "ground_state": {"method": "r²SCAN+rVV10", "program": "dft", "energy_above_hull_meV_per_atom": 0, "magnetic_order": "none"}, "notes_on_the_results": {"notes": ["In so narrow a gap the coupling may have inverted the bands, which this calculation doesn't check.", "Without the coupling, the valence edge at the zone-boundary point k = (0.5, 0, 0) has three levels within 298 meV. With it, the second pair of levels there lies 167 meV lower than the first, and the third 246 meV lower. The closest fit to one threefold level has a split-off energy of under 1 meV. That doesn't count as a value, since the fit misses one of the levels by 27 meV.", "Without the coupling, the conduction edge isn't a threefold level that lies clear of the other bands, so it gets no split-off energy."]}, "run_times": {"this_property": ["r²SCAN single point, 2 runs (46 atoms): 16 s (8 k-points) and 32 s (32 k-points) on 16 vCPUs (AMD EPYC).", "r²SCAN single point with band energies, 2 runs (46 atoms, 16 k-points): 47 s (bands at 21 k-points) and 87 s (bands at 59 k-points) on 16 vCPUs (AMD EPYC).", "r²SCAN+SOC single point with band energies (46 atoms, 20 k-points, with a search for the band edges over many further k-points): 2.5 min on 16 vCPUs (AMD EPYC).", "Together these used 88 vCPU-minutes."]}}